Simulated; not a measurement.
{"formula": "ThFe2Al10", "space_group": "Cmcm", "property": "surface energy and work function", "of": {"face": "(1 1 1)", "terminations": ["half a plane of Al, with Al at 0.29 Å, Al at 0.38 Å, Al at 0.89 Å, Al at 1.08 Å, 2 Fe at 1.23 Å, Al at 1.38 Å, Al at 1.56 Å, Al at 2.07 Å, Al at 2.16 Å, 2 Al at 2.48 Å and 2 Al at 2.68 Å beneath it as cut", "half a plane of Al, with 2 Al at 0.17 Å, ThAl at 0.75 Å, Al at 1.02 Å, 2 Fe at 1.41 Å, Al at 1.80 Å, ThAl at 2.06 Å, 2 Al at 2.64 Å, 2 Al at 2.84 Å and Al at 3.16 Å beneath it as cut"]}, "method": {"name": "r²SCAN on a slab", "program": "dft"}, "notes": ["The cut leaves half of one plane on each side, and a face that ends in a whole plane can have very different values.", "The cut breaks 31.6 Al–Al (2.58 to 3.01 Å), 13.2 Fe–Al (2.53 to 2.72 Å), 10.5 Th–Al (3.13 to 3.60 Å) and 2.6 Th–Fe (3.41 Å) bonds per nm², for the two new faces together.", "The slab's two sides differ, so its energy and stress are their means, and any pair of numbers is in the order of the terminations.", "The slab is bare and stoichiometric. A learned potential (PET-OMat) chose its cut and starting positions, from which r²SCAN relaxed it, with its middle held.", "The values leave out spin–orbit coupling.", "The remaining notes are on the crystal's structure and ground state.", "r²SCAN can give a metal moments that are too large, or that the real one lacks, and can choose the wrong order."], "caution": "Some of these results are doubtful; see the notes after them.", "values": {"mean_surface_energy_J_per_m2": null, "work_function_eV": null}, "structure": {"cell": {"a": 8.911, "b": 10.208, "c": 8.983}, "sites": [["Th", "4c", 0, 0.125, 0.25], ["Fe", "8d", 0.25, 0.25, 0], ["Al", "8e", 0.2283, 0, 0], ["Al", "8f", 0, 0.162, 0.5996], ["Al", "8f", 0, 0.3771, 0.0506], ["Al", "8g", 0.1484, 0.6291, 0.25], ["Al", "8g", 0.2303, 0.3628, 0.25]], "relaxed_in": "r²SCAN", "starting_structure": "a calculated one from the Materials Project", "slab": {"atoms": 52, "thickness_A": 10.8, "surface_cell": {"a": 6.78, "b": 11.25, "gamma": 85.3}}}, "ground_state": {"method": "r²SCAN", "program": "dft", "energy_above_hull_meV_per_atom": 0, "magnetic_order": "antiferromagnetic"}, "notes_on_the_results": {"notes": ["The slab, or the cell that it's set against, may not have kept the crystal's state of spins and orbitals. So its figures are unreliable, and none is given as a value."], "on_the_method": {"known_error": "None applies, since it gives no value."}}, "run_times": {"this_property": ["The learned potential PET-OMat, first guess at the structure, which DFT may not use (26 atoms): 8 s on 4 vCPUs (AMD EPYC).", "The learned potential PET-OMat, screening and relaxations of candidate slabs, 5 runs: from 33 s (at most 96 atoms, 1 face) to 2.0 min (at most 96 atoms, 8 faces) on 16 vCPUs, summing to 5.6 min.", "r²SCAN relaxation in a fixed cell, 5 runs (52 atoms, spin-polarised, cell with vacuum): from 3.5 min (36 k-points, 5 steps) to 11 min (24 k-points, 5 steps) on 16 vCPUs, summing to 27 min.", "r²SCAN single point, 8 runs (spin-polarised): from 2.0 min (26 atoms, 8×8×8 k-mesh) to 4.5 min (52 atoms, 40 k-points, cell with vacuum) on 16 vCPUs, summing to 26 min.", "Together these used 16 vCPU-hours.", "These runs were for 5 cuts of its faces together."]}}